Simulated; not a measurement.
{"formula": "Sc3VO7", "space_group": "C222_1", "property": "Pockels effect", "method": {"name": "r²SCAN perturbation theory for χ⁽²⁾, the Raman tensors, the Born charges and the vibrations at Γ, in a clamped cell at 0 K and at low optical frequency", "program": "The DFT code, with our own scripts for combining those by Veithen, Gonze and Ghosez's formula", "known_error": "In our tests of χ⁽²⁾, from which the electrons' part follows, on 17 crystals with gaps over 1.5 eV in r²SCAN, a main entry was typically 15% from the one measured with infrared light and at worst 3 times it, in NaNO₂, and small entries were far rougher."}, "notes": ["The electrons' response keeps r²SCAN's own gap, which is about 1.8 eV on its k-mesh, though a mesh can miss the band edges. The electrons' part of r doesn't rest on the vibrations, and is given for its own best directions.", "The remaining notes are on the crystal's structure and ground state.", "The gap in r²SCAN is typically 20 to 30% too narrow, by our tests."], "caution": "Some of these results are doubtful; see the notes after them.", "structure": {"cell": {"a": 7.125, "b": 9.779, "c": 6.895}, "sites": [["Sc", "4a", 0.0582, 0, 0], ["Sc", "8c", 0.2294, 0.2712, 0.7621], ["V", "4a", 0.5133, 0, 0], ["O", "4b", 0, 0.1265, 0.25], ["O", "4b", 0, 0.5685, 0.25], ["O", "4b", 0, 0.8539, 0.25], ["O", "8c", 0.1711, 0.3713, 0.0558], ["O", "8c", 0.2049, 0.3735, 0.4761]], "relaxed_in": "r²SCAN", "starting_structure": "a guess, made by putting other elements into a known structure and scaling its cell"}, "values": {"largest_r_pm_per_V": null, "largest_n3r_pm_per_V": null, "largest_n3r_over_the_permittivity_along_the_field_pm_per_V": null, "largest_electrons_part_pm_per_V": 0.33, "refractive_indices_for_light_polarised": {"along a": 2.371, "along b": 2.436, "along c": 2.42}}, "ground_state": {"method": "r²SCAN", "program": "dft", "energy_above_hull_meV_per_atom": 70, "magnetic_order": "none"}, "notes_on_the_results": {"notes": ["No r is given. A vibration at Γ is imaginary, at 145i cm⁻¹, so in r²SCAN the crystal would distort, unless zero-point motion or heat holds it. The ions' response is given only at a minimum. That vibration's kinetic energy is 81% V and 13% O. Moving the atoms along the vibration at 145i cm⁻¹ would lower the space group to P2_1."]}, "run_times": {"this_property": ["r²SCAN DFPT Raman tensors and χ⁽²⁾ with their ground state (22 atoms, 4×4×4 k-mesh, 5×5×5 k-mesh for the density and further k-points of its own for the field's response): 5.8 min on 16 vCPUs (Intel Xeon).", "r²SCAN DFPT Γ-point phonons, permittivity and Born charges with their ground state (22 atoms, 60 k-points, further k-points of its own for the field's response): 76 s on 16 vCPUs (AMD EPYC).", "Together these used 1.9 vCPU-hours."]}}